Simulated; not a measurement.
{"formula": "Ga2O3", "space_group": "Pbcn", "property": "band gap under pressure", "method": {"name": "r²SCAN, from cells of slightly less and more volume with the shape and atoms relaxed, at 0 K", "program": "dft", "known_error": "In our tests of r²SCAN on nine mostly stiff crystals without moments, the gap's dE/d ln V was on average 1.0 eV from the measured one and its dE/dP 7 meV per GPa, though a soft crystal's error per GPa can be many times that."}, "notes": ["The remaining notes are on the crystal's structure and ground state.", "The gap in r²SCAN is typically 20 to 30% too narrow, by our tests."], "caution": "The crystal's structure or ground state is in some doubt; see the notes after the results.", "structure": {"cell": {"a": 7.351, "b": 4.996, "c": 5.11}, "sites": [["Ga", "8d", 0.1138, 0.2473, 0.0286], ["O", "4c", 0, 0.9525, 0.25], ["O", "8d", 0.1538, 0.3925, 0.3971]], "relaxed_in": "r²SCAN", "starting_structure": "a calculated one from the Materials Cloud three-dimensional crystals database, as copied in the data set Massive Atomic Diversity"}, "values": {"gap_slope_with_pressure_meV_per_GPa": 44.1, "gap_slope_with_log_volume_eV": -10.4, "least_direct_gap_slope_with_log_volume_eV": -10.2, "hydrostatic_bulk_modulus_GPa": 236}, "measured": ["Measured on Ga2O3 (β, C2/m): bulk modulus 185 GPa (298 K, Voigt average of measured single-crystal stiffnesses).", "Measured on Ga2O3 (β, C2/m): bulk modulus 202 GPa."], "ground_state": {"method": "r²SCAN", "program": "dft", "energy_above_hull_meV_per_atom": 77, "band_gap_eV": 3.25, "magnetic_order": "none"}, "notes_on_the_results": {"notes": ["With 2% less and more volume (steps of 0.02 in ln V), and the shape and atoms relaxed, the pressure changes by +4.93 and −4.49 GPa, which is a bulk modulus of 236 GPa. Each 1% of volume changes a by 0.36%, b by 0.30% and c by 0.34%.", "The r²SCAN gap changes by +210 meV when squeezed and by −206 meV when stretched, so dE/d ln V is −10.39 eV and dE/dP is 44.1 meV per GPa.", "The least direct gap changes by +206 meV when squeezed and by −201 meV when stretched, so its dE/d ln V is −10.16 eV and its dE/dP is 43.1 meV per GPa.", "The remaining notes are on the crystal's structure and ground state.", "The crystal lies 77 meV per atom above another structure of this formula, a measured one (COD 2004987) in space group C2/m."]}, "run_times": {"this_property": ["r²SCAN relaxation in a fixed cell, 6 runs (20 atoms, 192 k-points): from 11 s (2 steps) to 17 s (4 steps) on 16 vCPUs, summing to 80 s.", "r²SCAN single point with band energies, 3 runs (20 atoms, bands at 43 k-points): from 12 s (75 k-points) to 14 s (72 k-points) on 4 vCPUs (AMD EPYC), summing to 39 s.", "Together these used 24 vCPU-minutes."]}}